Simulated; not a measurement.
{"formula": "Y5ScAg6", "space_group": "Cmmm", "property": "orbital make-up of the electronic states", "method": {"name": "r²SCAN, with Löwdin's projections of the states", "program": "our DFT code", "known_error": "In our tests on 61 crystals, our DFT code and VASP agreed within 0.05 eV on a centre and 1 point on a share nine times in ten, but another choice of orbitals often changes a share by 10 to 60% of itself, and typically moves a centre by 0.1 eV, or by 0.3 for an early metal's d and 0.7 for a metal's p."}, "notes": ["Our DFT code projects the states on free atoms' orbitals, made orthogonal by Löwdin's method, and our own script averages over energy, so counts and shares are approximate.", "A shell's centre is the mean energy of the middle 80% of its filled states, over all its element's atoms, and its marks are the means around their 10% and 90% points. Its count includes its share of the bonds, so a formally empty shell has one too.", "Energies are from the Fermi level, and states are counted down to −12 eV, or −17 for Y 4d and Sc 3d. A shell may have gaps between its marks, so its centre is a mean and needn't be a level. Weight in a distant band can pull a mark far out, and the centre too.", "Densities of states are of both spins, and are converged to about 5%, except beside narrow peaks and in dips. Those at the Fermi level are averaged over about 0.1 eV, so beside a steep edge they take in its tail.", "The rest of the states lies in shells that aren't named, such as most elements' outer s, or in no orbital, as between the atoms. Most metals' empty p shells aren't projected on, so their neighbours' counts and shares take in part of that weight.", "The d shells of Y and Sc are wide enough to take in part of the neighbours' states, so their weight in the filled states and at the Fermi level can be too high."], "structure": {"cell": {"a": 5.074, "b": 15.24, "c": 7.186}, "sites": [["Y", "2a", 0, 0, 0], ["Y", "4i", 0, 0.3314, 0], ["Y", "4j", 0, 0.3348, 0.5], ["Sc", "2d", 0, 0, 0.5], ["Ag", "4l", 0, 0.5, 0.2595], ["Ag", "8n", 0, 0.1612, 0.2583]], "relaxed_in": "r²SCAN", "starting_structure": "a calculated one from the Alexandria database"}, "values": {"filled_shells": {"Y 4d": {"electrons_per_atom": 2.2, "centre_eV": -1.92, "lower_mark_eV": -5.3, "upper_mark_eV": -0.3}, "Sc 3d": {"electrons_per_atom": 1.7, "centre_eV": -1.58, "lower_mark_eV": -5.1, "upper_mark_eV": -0.2}, "Ag 4d": {"electrons_per_atom": 9.7, "centre_eV": -5.24, "lower_mark_eV": -5.6, "upper_mark_eV": -4.7}}, "states_at_the_fermi_level_per_eV_per_atom": 0.63, "mean_states_per_eV_per_atom_in_ranges_from_the_fermi_level": {"−1.5 to 0 eV": 0.59, "−0.3 to 0 eV": 0.63, "0 to 0.3 eV": 0.61, "0 to 1.5 eV": 0.93}, "shares_at_the_fermi_level_percent": {"Y 4d": 55, "Sc 3d": 12, "Ag 4d": 5, "the rest": 28}, "states_at_the_fermi_level_per_eV_per_atom_of_its_element": {"Y 4d": 0.84, "Sc 3d": 0.94, "Ag 4d": 0.06}}, "ground_state": {"method": "r²SCAN", "program": "our DFT code", "energy_above_hull_meV_per_atom": 8, "magnetic_order": "none"}, "notes_on_the_results": {"notes": ["Within 1.5 eV of the Fermi level the density of states, per eV and atom and averaged over about 0.1 eV, is highest (2.11) at +0.60 eV. It stays above half of that from +0.43 to +0.78 eV. Within 1.5 eV of the Fermi level it is lowest (0.15) at +1.00 eV."]}, "run_times": {"this_property": ["Our DFT code, r²SCAN single point with density of states (12 atoms, 320 k-points, 1,764-point k-mesh for the density of states): 58 s on 16 vCPUs (AMD EPYC)."]}}